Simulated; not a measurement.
{"stack_from_the_bottom_up": "Rh(111) | Ir2Si-terminated IrSi(101)", "subject": "The electrical resistance and the adhesion of a clean, sharp join of two conductors, as at the floor of a via in a chip's wiring.", "series": ["Sharp joins with Rh(111) (what changes is the other conductor, and with it the match of the lattices)", "Sharp joins with Ir2Si-terminated IrSi(101) (what changes is the other conductor, and with it the match of the lattices)"], "method": {"structure": "Plane-wave PAW r²SCAN in our DFT code, at 0 K, with a smooth cutoff centred on 570 eV and no spin–orbit coupling. The slab has 134 atoms and 78 Å², with vacuum beyond it and a dipole correction. Its crystals share one plane lattice, at which each bulk was relaxed along the normal. Each lead's outer planes keep that bulk's spacing, and the upper ones move as one block. The rest was relaxed with 12 k-points in the plane and 0.2 eV of Gaussian smearing, without spin.", "search": "The learned potentials PET-MAD-XS and PET-MAD proposed forms, in 900 relaxations and short anneals. Those varied each crystal's translation and twin, and the number of each lead's atoms at its face (by whole formula units), which come from or go to its bulk. The first, independent searches ended 0.00 and 0.09 J/m² over PET-MAD's lowest, and others went on from their forms, so a lower one may well exist. r²SCAN relaxed 7 forms, and the lowest that kept both leads' crystals whole is given. The faces, their terminations and orientation, and the repeat were chosen, and not searched. The interfaces were kept sharp, so mixing and reaction weren't tried.", "resistance": "Landauer transmission at zero bias between two semi-infinite perfect crystals, from plane-wave PAW DFT in our DFT code, in r²SCAN, PBEsol, LAK (the meta-GGA of Lebeda, Aschebrock and Kümmel) and PBEsol+SOC (with spin–orbit coupling), all on one structure. The junction's potential comes from a slab of 254 atoms, with about 15 Å or more of each crystal, k-points that span 38 Å or more, a Gaussian smearing of 0.1 eV and no search for lower electronic states. Each crystal's potential comes from a bulk run of its own. The plane waves fade out smoothly around 570 eV in r²SCAN, 360 eV in PBEsol, 570 eV in LAK and 360 eV in PBEsol+SOC. The conductance per area, G, is averaged over the electrons' energies at 300 K, with the atoms at rest, and is summed over 526 inequivalent k-points in r²SCAN, which the program refined. With G₁ and G₂ the perfect crystals' ballistic conductances, the specific resistance is 1/G − (1/G₁ + 1/G₂)/2, a formula that takes the arriving electrons' directions to be randomised. 1 fΩ m² is 10⁻¹⁵ Ω m².", "adhesion": "The work of adhesion parts two materials. A bare lead is left with a perfect, pure face, for which any atoms come from or go to its bulk. Each half keeps the stack's plane lattice, and was shaken and relaxed by r²SCAN, with no search for reconstructions. The energies are single points with 24 k-points and 0.15 eV of smearing, extrapolated to none, each with a search for lower electronic states, which tries other magnetic orders in r²SCAN only. PBEsol and RPBE use r²SCAN's structures, scaled evenly to their own mean volume of the two leads."}, "checks_and_errors": {"resistance": "This method missed its lab check. On sharp joins of 27 pairs of elemental metals, the main method differed from the resistances measured in cold, mostly sputtered multilayers by a factor of 1.8 on average, with 16 too high, and several off by over threefold. A magnet counted by a quarter of the sum of its two spins' resistances. Without the 4 pairs that mix most in those samples the mean factor was 1.6. Where two pairs' measurements differ by over 75%, it ordered them rightly 83% of the time. Through a layer of h-BN it was many orders of magnitude under the one measurement, whose transferred sheet may not have been in clean contact. We found no usable measurement for a conducting liner, a residue or a compound's join. As a second code, SIESTA with TBtrans repeated 88 of our smaller junctions in PBEsol, on the same structures and by the same formula. Of those, 53 had a liner or residue, and 81 were drawn at random. It gave no result on 2 more. It hadn't finished 2 more. Our DFT code's whole resistance differed from SIESTA's by a median 1.9%, and by at most 17%.", "adhesion": "Works of adhesion missed our lab check, on 12 similar pairs, nearly all with Cu. Clean cells at 0 K differed from the measurements, most of which were made hot, by 99% of their size on average (10 too high).", "our_tests_of_these_stacks": "In 12 stacks, longer leads with refined k-points moved the resistance by under 4%, but by 9% through graphene. In eight, denser k-points moved the work by under 1%. Relaxing 4 Å more of each lead moved the work by up to 3%, and the resistance by up to 4% in six joins and by 5, 9 and 21% through three crystalline films. In 12 joins drawn at random, a search of twice the effort from another seed found a form over 0.01 J/m² lower once, by 0.02 J/m². Another orientation can change both values far more. ", "limits": "A real join is often rough, mixed or contaminated. A small repeat has no widely spaced misfit dislocations, and fixes the crystals' orientation and strain."}, "layers_in_r²SCAN": {"lower Rh": {"crystal": "fcc", "surface_cells": 12, "principal_strains_in_the_plane_percent": [2.4, 1.9], "strain_along_the_normal_percent": -1.2}, "upper IrSi": {"crystal": "MnP type", "axes_of_its_indices_A": [5.5, 3.3, 6.3], "surface_cells": 3, "principal_strains_in_the_plane_percent": [-1.8, -2.3], "strain_along_the_normal_percent": 1.9, "least_angle_between_its_closest_rows_and_those_of_the_crystal_below_deg": 0}, "atoms_added_to_the_lower_and_the_upper_lead's_perfect_face": [0, 2]}, "resistance": {"by_method": {"r²SCAN": {"specific_resistance_fOhm_m2": 5.61, "conductance_per_fOhm_m2": 0.1225, "perfect_crystal's_ballistic_conductance_per_fOhm_m2": {"lower Rh": 2.16, "upper IrSi": 0.216}, "percent_of_channels_reflected": {"lower Rh": 94.3, "upper IrSi": 43.2}, "percent_that_must_reflect_for_want_of_a_channel_at_the_same_wavevector_of_this_cell": {"lower Rh": 90.0, "upper IrSi": 0.0}, "program's_estimate_of_the_k_sum's_error_in_the_conductance_percent": 0.9}, "PBEsol": {"specific_resistance_fOhm_m2": 5.31, "conductance_per_fOhm_m2": 0.128, "perfect_crystal's_ballistic_conductance_per_fOhm_m2": {"lower Rh": 2.15, "upper IrSi": 0.22}, "percent_of_channels_reflected": {"lower Rh": 94.0, "upper IrSi": 41.8}, "percent_that_must_reflect_for_want_of_a_channel_at_the_same_wavevector_of_this_cell": {"lower Rh": 90.0, "upper IrSi": 0.0}, "program's_estimate_of_the_k_sum's_error_in_the_conductance_percent": 0.9}, "LAK": {"specific_resistance_fOhm_m2": 5.97, "conductance_per_fOhm_m2": 0.1167, "perfect_crystal's_ballistic_conductance_per_fOhm_m2": {"lower Rh": 2.19, "upper IrSi": 0.211}, "percent_of_channels_reflected": {"lower Rh": 94.7, "upper IrSi": 44.8}, "percent_that_must_reflect_for_want_of_a_channel_at_the_same_wavevector_of_this_cell": {"lower Rh": 90.0, "upper IrSi": 0.0}, "program's_estimate_of_the_k_sum's_error_in_the_conductance_percent": 0.9}, "PBEsol+SOC": {"specific_resistance_fOhm_m2": 5.32, "conductance_per_fOhm_m2": 0.1266, "perfect_crystal's_ballistic_conductance_per_fOhm_m2": {"lower Rh": 2.09, "upper IrSi": 0.214}, "percent_of_channels_reflected": {"lower Rh": 93.9, "upper IrSi": 40.9}, "percent_that_must_reflect_for_want_of_a_channel_at_the_same_wavevector_of_this_cell": {"lower Rh": 90.0, "upper IrSi": 0.0}, "change_in_the_resistance_on_every_other_k_point_percent": 4.4}}, "range_across_methods_as_percent_of_their_mean": 12.1, "what_it_adds_to_a_via_of_10_by_10_nm_in_r²SCAN_ohm": 56.1, "specific_resistance_if_the_join_scattered_every_electron_at_random_from_r²SCAN's_leads_fOhm_m2": 2.55}, "adhesion": {"lower Rh | upper IrSi": {"work_of_adhesion_J_m2": {"r²SCAN": 3.67, "PBEsol": 4.07, "RPBE": 3.0}, "work_functions_of_the_parted_faces_in_r²SCAN_eV": {"lower half": 5.06, "upper half": 4.85}}}, "other_low_forms": [{"r²SCAN_energy_over_the_given_form_J_m2": 0.01, "atoms_added_to_the_lower_and_the_upper_lead's_perfect_face": [0, 0], "r²SCAN_specific_resistance_fOhm_m2": 5.83, "doubts": ["Some of these results are doubtful; see the notes after them."], "notes_on_the_results": {"doubts": ["In r²SCAN: a crystal's potential in the slab strays from its bulk's by over 0.15 eV somewhere, so the slab may be too short."]}}], "with_copper_for_comparison": {"Cu(111) | Rh(111)": {"specific_resistance_fOhm_m2": {"r²SCAN": 0.422, "PBEsol": 0.427, "LAK": 0.418}, "work_of_adhesion_J_m2": {"r²SCAN": 3.27, "PBEsol": 3.48, "RPBE": 2.46}}, "Cu(111) | Ir2Si-terminated IrSi(101)": {"specific_resistance_fOhm_m2": {"r²SCAN": 3.62, "PBEsol": 3.4, "LAK": 3.9, "PBEsol+SOC": 3.35}, "work_of_adhesion_J_m2": {"r²SCAN": 2.92, "PBEsol": 3.12, "RPBE": 2.15}}}, "bonds_and_charges_in_r²SCAN": {"lower Rh | upper IrSi": {"about": "The upper IrSi's first layer here also takes in atoms from beneath its outermost ones, and the spacing counts from the mean height of them all.", "their_ranges_of_heights_A": [0.39, 1.5], "pairs_of_the_two_materials": {"Rh-Si": {"shortest_A": 2.3, "within_3.04_A": {"per_nm2": 26.8, "mean_A": 2.43}}, "Rh-Ir": {"shortest_A": 2.69, "within_3.4_A": {"per_nm2": 21.7, "mean_A": 3.0}}}, "atoms_at_the_interface": {"lower Rh": {"Rh": {"atoms": 12, "mean_bader_charge_e": -0.28, "mean_hirshfeld_moment_muB": -0.03}}, "upper IrSi": {"Ir": {"atoms": 7, "mean_bader_charge_e": -1.38, "mean_hirshfeld_moment_muB": 0.0}, "Si": {"atoms": 7, "mean_bader_charge_e": 1.46, "mean_hirshfeld_moment_muB": 0.0}}}}, "the leads' deeper relaxed planes": {"lower Rh": {"Rh": {"atoms": 24, "mean_bader_charge_e": 0.0, "mean_hirshfeld_moment_muB": -0.11}}, "upper IrSi": {"Si": {"atoms": 12, "mean_bader_charge_e": 1.42, "mean_hirshfeld_moment_muB": 0.0}, "Ir": {"atoms": 12, "mean_bader_charge_e": -1.2, "mean_hirshfeld_moment_muB": 0.0}}}, "net_bader_charge_e_per_nm2": {"lower Rh": -4.3, "upper IrSi": 4.3}}, "notes": ["In r²SCAN, PBEsol, LAK and PBEsol+SOC: a crystal's potential in the slab strays from its bulk's by over 0.15 eV somewhere, so the slab may be too short.", "r²SCAN found moments of up to 0.6 μB in the stack, 0.6 μB in the lower half and 0.2 μB in the upper half, counting the slab's far faces. The other methods' single points lost them, so those moments may be an artefact of r²SCAN."], "structure": {"about": "The relaxed slab. Its first 24 atoms and its next 36 are perfect crystal, which the lower and the upper lead continue.", "cell_A": [[8.2152, 0.0, 0.0], [0.0, 9.5352, 0.0], [0.0, 0.0, 36.0]], "atoms_A": [["Rh", 2.738, 3.189, 8.669], ["Rh", 1.369, 5.573, 8.669], ["Rh", 0.0, 7.957, 8.669], ["Rh", 6.846, 0.805, 8.669], ["Rh", 5.477, 3.189, 8.669], ["Rh", 4.108, 5.573, 8.669], ["Rh", 2.738, 7.957, 8.669], ["Rh", 1.369, 0.805, 8.669], ["Rh", 0.0, 3.189, 8.669], ["Rh", 6.846, 5.573, 8.669], ["Rh", 5.477, 7.957, 8.669], ["Rh", 4.108, 0.805, 8.669], ["Rh", 1.369, 3.986, 6.5], ["Rh", 0.0, 6.37, 6.5], ["Rh", 6.846, 8.754, 6.5], ["Rh", 5.477, 1.603, 6.5], ["Rh", 4.108, 3.986, 6.5], ["Rh", 2.738, 6.37, 6.5], ["Rh", 1.369, 8.754, 6.5], ["Rh", 0.0, 1.603, 6.5], ["Rh", 6.846, 3.986, 6.5], ["Rh", 5.477, 6.37, 6.5], ["Rh", 4.108, 8.754, 6.5], ["Rh", 2.738, 1.603, 6.5], ["Si", 1.038, 7.794, 23.589], ["Si", 1.038, 1.437, 23.589], ["Si", 1.038, 4.615, 23.589], ["Si", 5.719, 7.794, 24.092], ["Si", 5.719, 1.437, 24.092], ["Si", 5.719, 4.615, 24.092], ["Ir", 7.472, 6.204, 24.324], ["Ir", 7.472, 9.383, 24.324], ["Ir", 7.472, 3.026, 24.324], ["Ir", 3.338, 7.794, 24.335], ["Ir", 3.338, 1.437, 24.335], ["Ir", 3.338, 4.615, 24.335], ["Ir", 5.26, 6.204, 26.058], ["Ir", 5.26, 9.383, 26.058], ["Ir", 5.26, 3.026, 26.058], ["Ir", 1.127, 7.794, 26.068], ["Ir", 1.127, 1.437, 26.068], ["Ir", 1.127, 4.615, 26.068], ["Si", 2.879, 6.204, 26.3], ["Si", 2.879, 9.383, 26.3], ["Si", 2.879, 3.026, 26.3], ["Si", 7.561, 6.204, 26.803], ["Si", 7.561, 9.383, 26.803], ["Si", 7.561, 3.026, 26.803], ["Si", 5.673, 7.794, 27.822], ["Si", 5.673, 1.437, 27.822], ["Si", 5.673, 4.615, 27.822], ["Si", 2.14, 7.794, 28.325], ["Si", 2.14, 1.437, 28.325], ["Si", 2.14, 4.615, 28.325], ["Ir", 3.892, 6.204, 28.557], ["Ir", 3.892, 9.383, 28.557], ["Ir", 3.892, 3.026, 28.557], ["Ir", 7.974, 7.794, 28.568], ["Ir", 7.974, 1.437, 28.568], ["Ir", 7.974, 4.615, 28.568], ["Rh", 6.873, 0.772, 15.135], ["Rh", 5.474, 3.21, 15.201], ["Rh", 4.095, 5.537, 15.225], ["Rh", 2.743, 8.042, 15.081], ["Rh", 1.345, 0.78, 15.113], ["Rh", 0.021, 3.249, 15.389], ["Rh", 6.788, 5.629, 15.355], ["Rh", 5.484, 7.959, 15.249], ["Rh", 4.108, 0.749, 14.996], ["Rh", 2.767, 3.157, 15.147], ["Rh", 1.361, 5.643, 15.254], ["Rh", 0.016, 7.978, 15.295], ["Rh", 5.5, 1.622, 12.925], ["Rh", 4.108, 3.99, 12.977], ["Rh", 2.736, 6.347, 12.99], ["Rh", 1.365, 8.725, 12.935], ["Rh", -0.004, 1.627, 12.965], ["Rh", 6.863, 3.978, 13.032], ["Rh", 5.463, 6.36, 13.025], ["Rh", 4.134, 8.706, 12.907], ["Rh", 2.717, 1.612, 12.915], ["Rh", 1.351, 3.986, 13.017], ["Rh", 8.193, 6.36, 13.037], ["Rh", 6.855, 8.709, 13.001], ["Rh", 4.111, 2.392, 10.793], ["Rh", 2.733, 4.776, 10.816], ["Rh", 1.359, 7.147, 10.815], ["Rh", -0.007, 0.01, 10.808], ["Rh", 6.852, 2.404, 10.805], ["Rh", 5.48, 4.772, 10.822], ["Rh", 4.107, 7.136, 10.8], ["Rh", 2.74, 0.001, 10.788], ["Rh", 1.363, 2.405, 10.802], ["Rh", -0.001, 4.785, 10.828], ["Rh", 6.841, 7.145, 10.824], ["Rh", 5.493, 0.0, 10.802], ["Ir", 4.945, 6.086, 17.859], ["Ir", 6.706, 9.367, 17.96], ["Ir", 4.082, 3.226, 17.617], ["Ir", 0.892, 6.195, 18.073], ["Ir", 1.323, 9.152, 17.735], ["Ir", 0.073, 3.382, 18.31], ["Si", 2.845, 6.729, 16.966], ["Si", 2.799, 1.303, 16.896], ["Si", 1.843, 4.167, 17.026], ["Si", 6.406, 4.169, 17.185], ["Si", 7.087, 7.129, 17.203], ["Si", 8.191, 1.425, 17.006], ["Si", 4.827, 7.967, 19.406], ["Si", 4.706, 1.51, 19.325], ["Si", 4.624, 4.502, 19.537], ["Si", 1.064, 7.878, 19.812], ["Si", 0.989, 1.262, 19.559], ["Si", 1.183, 4.711, 20.042], ["Ir", 2.957, 6.369, 20.145], ["Ir", 2.966, 9.379, 20.057], ["Ir", 2.68, 2.87, 20.05], ["Ir", 7.002, 7.18, 19.788], ["Ir", 6.946, 1.574, 20.175], ["Ir", 6.921, 4.453, 20.348], ["Ir", 0.647, 6.34, 21.815], ["Ir", 0.65, 9.394, 21.767], ["Ir", 0.65, 2.922, 21.867], ["Ir", 4.83, 7.828, 21.805], ["Ir", 4.671, 1.451, 21.841], ["Ir", 4.633, 4.54, 21.89], ["Si", 6.463, 6.156, 22.039], ["Si", 6.5, 9.447, 22.002], ["Si", 6.472, 2.984, 22.119], ["Si", 2.956, 6.217, 22.558], ["Si", 2.958, 9.374, 22.541], ["Si", 2.894, 2.998, 22.544], ["Ir", 4.074, 8.837, 17.368], ["Si", 5.39, 1.385, 16.809]]}, "run_times": ["r²SCAN relaxation of a bulk crystal, in our DFT code, 2 runs (1 to 8 atoms): 7 to 45 s each on 8 vCPUs (AMD EPYC).", "r²SCAN relaxation of the bulk crystals on their common plane lattice, in our DFT code (8 atoms): 74 s on 16 vCPUs (Intel Xeon).", "search for the stack's forms with the learned potentials PET-MAD-XS and PET-MAD, 4 runs (132 to 134 atoms): 869 to 1,775 s each on 16 vCPUs (AMD EPYC, Intel Xeon).", "r²SCAN relaxation of the stack, in our DFT code, 7 runs (132 to 136 atoms): 623 to 2,338 s each on 16 vCPUs (AMD EPYC, Intel Xeon).", "r²SCAN single point of a strained bulk crystal, in our DFT code, 2 runs (1 to 8 atoms): 95 to 901 s each on 16 vCPUs (Intel Xeon).", "r²SCAN single point, in our DFT code, 3 runs (60 to 134 atoms): 73 to 503 s each on one H100.", "r²SCAN relaxation of one of the parted halves, in our DFT code, 3 runs (60 to 72 atoms): 236 to 683 s each on 16 vCPUs (AMD EPYC, Intel Xeon).", "r²SCAN single point, in our DFT code, 2 runs (60 to 72 atoms): 2,875 to 3,378 s each on 16 vCPUs (AMD EPYC).", "r²SCAN single point, in our DFT code, in which at least one calculation stopped for want of memory (60 atoms): 1,540 s on 16 vCPUs (Intel Xeon).", "PBEsol relaxation of a bulk crystal, in our DFT code, 2 runs (1 to 8 atoms): 8 to 86 s each on 16 vCPUs (AMD EPYC, Intel Xeon).", "PBEsol single point, in our DFT code, 2 runs (60 to 72 atoms): 484 to 863 s each on 16 vCPUs (AMD EPYC, Intel Xeon).", "RPBE relaxation of a bulk crystal, in our DFT code, 2 runs (1 to 8 atoms): 7 to 26 s each on 16 vCPUs (AMD EPYC).", "RPBE single point, in our DFT code, 2 runs (60 to 72 atoms): 562 to 1,098 s each on 16 vCPUs (AMD EPYC, Intel Xeon).", "PBEsol single point, in our DFT code (134 atoms): 38 s on one H100.", "RPBE single point, in our DFT code (134 atoms): 60 s on one H100.", "PBEsol single point of a strained bulk crystal, in our DFT code (8 atoms): 170 s on 16 vCPUs (AMD EPYC).", "RPBE single point of a strained bulk crystal, in our DFT code (8 atoms): 199 s on 16 vCPUs (AMD EPYC).", "r²SCAN transmission in our DFT code, 4 runs (252 to 254 atoms): 154 to 736 s each on one H100.", "PBEsol transmission in our DFT code, 2 runs (254 atoms): 108 to 455 s each on one H100.", "LAK transmission in our DFT code, 2 runs (254 atoms): 162 to 858 s each on one H100.", "PBEsol+SOC transmission in our DFT code (254 atoms): 607 s on one H100."]}